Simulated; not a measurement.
{"material": "amorphous SiO₂/largely crystalline HfO₂ with an oxide layer of 50% Gd and 50% Ge", "family": "dipole layers between amorphous silica and largely crystalline hafnia", "design": {"dopant": "Ge", "codopant": "Gd", "share": 50}, "added_cations_1e14_per_cm2": {"Gd": 3.63, "Ge": 3.63}, "method": "Learned potentials made this structure. NEP89 quenched the two films, and PET-MAD relaxed them, and then, with every mass set to 25 u, melted the middle of the stack at 5000 K, held it at 3200 K for 4.5 ps, cooled it to 1400 K in 9 ps and then to 100 K, and relaxed it. r²SCAN in VASP at 420 eV (PAW, Γ point, dipole correction) then relaxed it for up to 12 steps, towards 0.12 eV/Å. Atoms tagged 0 stayed where the potentials put them, and those tagged 2 moved as one body. A threshold shift is the vacuum step of a blank, which is the same stack with a layer of HfO₂, less this stack's. The learned potential is poor for open 4f shells, so it melted Y in place of Gd, and only the DFT relaxation tells the two apart. There Gd is trivalent, with its 4f electrons held in the core, so their levels are left out of the gap. Our DFT code has no PAW file of Eu, Gd or Yb with 4f in the core, so VASP calculated these cells. The undoped ones are our DFT code's.", "check_against_measurements": "This method missed its check: for six elements, differences between mean shifts were 0.32 V off, where 0.25 was allowed and predicting no change gives 0.44. That supports a large change's direction, and not its size. The other quantities are unchecked. Measured with Gd alone, in other stacks: about −0.35 V from a cap of unknown dose, though +0.11 V without the gate's silicon overlayer (Caraveo-Frescas et al., Applied Physics Letters, 2012). No measured shift was compared for Ge.", "limits": "There is no silicon channel, gate metal or fixed charge, and the layer was put at the interface by hand. The potentials have no explicit long-range electrostatics. PET-MAD's energies favour large dipoles more than r²SCAN's do, so it probably exaggerates differences between layers. The slab's free faces can set its gap. The melt's height is fixed by an assumed volume for each oxide, which the added thickness mostly repeats.", "note": "This is one small glass. Its step scatters from glass to glass by 0.6 to 1.2 V, depending on the layer, so only the mean of many is a prediction. A state's shares are of its weight inside VASP's PAW spheres, and another division would give other shares.", "zero_of_the_shifts": "The blank only adds HfO₂ to HfO₂, which should shift nothing, yet its vacuum step lies 0.26 ± 0.05 V from that of the stack with no layer, for an unknown cause. So the zero of these shifts is unsure by about that much, and those from the blank were mostly more negative than the measured ones.", "threshold_shift_of_all_cells_V": {"mean": -0.28, "standard_error": 0.069, "cells": 125, "mean_from_the_stack_with_no_layer": -0.024}, "r2SCAN": {"vacuum_step_hafnia_less_silica_eV": -1.076, "slab_gap_eV": 3.948, "highest_filled_state_shares": {"O": 0.91, "Si": 0.0, "Hf": 0.07, "Gd": 0.02, "Ge": 0.0}, "lowest_empty_state_shares": {"O": 0.49, "Si": 0.07, "Hf": 0.05, "Gd": 0.06, "Ge": 0.33}, "threshold_shift_V": -0.468, "largest_force_left_eV_per_angstrom": 0.101, "dopants": {"Gd": {"effective_coordination_number": 6.17, "oxygen_bond_angstrom": 2.311, "share_of_its_oxygens_on_Si": 0.24, "share_of_its_oxygens_on_Hf": 0.76}, "Ge": {"effective_coordination_number": 3.96, "oxygen_bond_angstrom": 1.762, "share_of_its_oxygens_on_Si": 0.4, "share_of_its_oxygens_on_Hf": 0.33}}, "Si_O_Si_bridges": 43, "oxygens_on_one_Si": 10, "O_O_bonds": 0}, "structure_from_the_learned_potentials": {"cell_angstrom": [10.5, 10.5, 29.0], "elements": "O Si Si Si O O O Si O O O O O O O Si O O Si Si O O Si O O Si O O Si O Si O Si O Si O O O Si O O O O O Si Si O O O Si O O O O Si O O Si O O O O O Si O Si O Si Si Si O O O O O Hf O Hf O O Hf Hf Hf Hf Hf O O O Hf O O O O Hf O Hf O O O O O O O O O O O O O Hf O Hf Hf O Hf Hf O O O O Hf Hf O O O Hf O O Hf O Hf Hf Hf O O O Hf O O O O Hf O O O O Gd Gd O O O Ge O O Gd Gd O O O Ge O Ge O O Ge O", "tags": "1110101001101010110001001000111010000111111011110110101010000101001110101111211111112121212222212212122212221221222111112111222111222211221221211111111111111111111111", "positions_angstrom": [[4.291, 7.736, 13.079], [6.238, 9.49, 10.457], [0.515, 9.222, 11.991], [6.634, 8.382, 7.468], [5.462, 2.064, 12.959], [3.826, 2.789, 8.783], [6.589, 0.522, 10.978], [9.465, 2.589, 8.235], [0.504, 2.255, 7.772], [6.974, 8.494, 11.495], [10.455, 0.279, 11.73], [0.215, 10.23, 7.729], [5.459, 10.123, 16.414], [9.564, 5.928, 6.048], [4.638, 9.201, 10.792], [0.152, 10.073, 6.094], [0.283, 3.02, 11.735], [6.942, 3.166, 10.977], [8.408, 1.641, 5.799], [4.251, 2.934, 7.243], [5.741, 6.997, 7.47], [4.075, 10.374, 13.095], [5.97, 5.375, 7.391], [7.142, 5.053, 6.327], [6.443, 5.82, 11.309], [5.689, 0.572, 6.061], [8.088, 7.968, 6.924], [10.138, 7.206, 8.359], [0.087, 1.64, 10.861], [0.102, 8.263, 10.73], [6.17, 4.498, 10.419], [8.391, 1.663, 7.434], [3.5, 3.199, 10.305], [6.766, 9.087, 8.91], [2.854, 0.858, 6.106], [1.548, 0.157, 5.434], [4.211, 0.313, 5.391], [1.346, 1.153, 9.919], [10.041, 6.971, 9.943], [8.035, 1.78, 12.968], [4.627, 4.246, 10.755], [8.276, 6.779, 12.895], [2.171, 4.077, 10.459], [4.683, 4.481, 6.944], [7.779, 6.8, 14.427], [3.778, 9.034, 12.189], [9.848, 3.015, 17.782], [9.405, 2.084, 9.799], [3.076, 2.492, 6.181], [6.767, 1.853, 11.939], [0.135, 5.549, 10.466], [6.43, 4.784, 8.826], [8.46, 6.829, 10.194], [9.149, 4.119, 7.839], [7.538, 6.988, 11.481], [2.651, 0.53, 7.717], [2.178, 9.067, 11.957], [9.586, 7.378, 6.825], [9.504, 0.503, 5.4], [8.792, 3.213, 5.4], [6.974, 1.133, 5.21], [3.506, 1.916, 11.316], [6.045, 9.573, 6.555], [3.926, 1.478, 12.823], [5.433, 1.809, 7.097], [8.686, 4.574, 6.345], [8.803, 3.799, 14.608], [8.827, 2.198, 14.347], [0.939, 4.505, 11.405], [1.196, 0.878, 8.351], [10.31, 1.555, 14.335], [10.424, 8.464, 5.928], [8.378, 5.126, 19.856], [3.036, 0.109, 17.918], [1.321, 2.626, 20.046], [9.556, 4.709, 16.377], [10.193, 1.264, 21.975], [3.32, 4.145, 19.741], [4.919, 7.786, 20.056], [5.134, 5.164, 19.38], [3.24, 9.278, 19.666], [10.065, 4.105, 19.644], [10.328, 9.211, 19.559], [6.576, 9.048, 19.68], [6.693, 5.043, 23.363], [1.472, 5.176, 19.971], [4.944, 8.995, 23.728], [4.96, 2.716, 20.143], [4.945, 7.627, 22.257], [1.283, 4.564, 15.551], [3.189, 3.792, 21.777], [6.693, 6.51, 21.969], [10.196, 3.792, 21.78], [10.193, 5.041, 23.366], [3.191, 1.263, 21.972], [8.437, 1.348, 17.699], [4.94, 3.745, 23.728], [1.446, 8.991, 23.729], [7.136, 0.183, 18.67], [10.192, 6.511, 21.973], [1.538, 10.404, 19.915], [1.445, 3.744, 23.74], [1.442, 0.934, 23.79], [8.443, 0.938, 23.789], [8.499, 9.799, 16.593], [8.439, 6.189, 23.787], [6.7, 3.79, 21.78], [4.944, 0.936, 23.782], [4.604, 2.478, 16.046], [4.944, 2.377, 22.256], [6.7, 9.04, 21.774], [1.456, 1.399, 18.47], [1.442, 7.626, 22.255], [1.442, 6.188, 23.787], [8.444, 7.628, 22.255], [1.446, 6.635, 18.508], [1.57, 10.145, 15.273], [4.614, 7.459, 15.867], [9.129, 6.545, 15.312], [1.431, 7.872, 20.131], [10.193, 10.288, 23.36], [4.835, 6.55, 17.893], [3.22, 7.93, 18.042], [6.389, 5.822, 14.386], [3.195, 6.512, 21.973], [6.695, 10.291, 23.359], [10.195, 9.04, 21.773], [1.7, 2.131, 16.421], [6.864, 3.888, 19.662], [8.497, 8.394, 20.027], [1.442, 2.379, 22.264], [8.445, 2.381, 22.262], [3.192, 10.288, 23.359], [8.448, 3.746, 23.739], [8.484, 2.563, 20.08], [4.967, 4.978, 16.631], [3.192, 5.04, 23.364], [6.697, 1.262, 21.97], [4.898, 10.326, 19.801], [4.945, 6.188, 23.79], [8.446, 8.994, 23.73], [3.217, 3.805, 16.416], [3.192, 9.04, 21.772], [10.12, 0.442, 18.429], [3.162, 2.833, 18.245], [2.725, 1.986, 13.828], [6.49, 3.645, 15.805], [5.032, 1.318, 18.153], [6.786, 2.69, 17.947], [0.328, 8.272, 17.832], [7.992, 1.742, 15.699], [1.79, 5.767, 14.379], [1.253, 5.327, 12.772], [10.384, 5.535, 18.017], [3.382, 9.253, 16.159], [10.301, 8.62, 15.484], [7.158, 8.225, 14.913], [7.77, 4.888, 16.985], [10.371, 8.791, 13.372], [1.445, 1.34, 14.898], [1.663, 7.315, 15.159], [6.892, 9.113, 16.444], [2.956, 5.387, 17.913], [3.555, 5.293, 14.354], [4.759, 6.598, 14.375], [6.442, 7.985, 17.82]]}, "structure_after_r2SCAN": {"cell_angstrom": [10.5, 10.5, 29.0], "elements": "O Si Si Si O O O Si O O O O O O O Si O O Si Si O O Si O O Si O O Si O Si O Si O Si O O O Si O O O O O Si Si O O O Si O O O O Si O O Si O O O O O Si O Si O Si Si Si O O O O O Hf O Hf O O Hf Hf Hf Hf Hf O O O Hf O O O O Hf O Hf O O O O O O O O O O O O O Hf O Hf Hf O Hf Hf O O O O Hf Hf O O O Hf O O Hf O Hf Hf Hf O O O Hf O O O O Hf O O O O Gd Gd O O O Ge O O Gd Gd O O O Ge O Ge O O Ge O", "tags": "1110101001101010110001001000111010000111111011110110101010000101001110101111211111112121212222212212122212221221222111112111222111222211221221211111111111111111111111", "positions_angstrom": [[4.295, 7.766, 12.927], [6.25, 9.532, 10.414], [0.529, 9.194, 11.873], [6.634, 8.382, 7.468], [5.545, 2.068, 12.882], [3.826, 2.789, 8.783], [6.614, 0.568, 10.878], [9.465, 2.589, 8.235], [0.504, 2.255, 7.772], [6.971, 8.534, 11.467], [10.403, 0.218, 11.615], [0.215, 10.23, 7.729], [5.613, 10.139, 16.116], [9.564, 5.928, 6.048], [4.647, 9.27, 10.69], [0.152, 10.073, 6.094], [0.287, 2.996, 11.709], [6.965, 3.235, 10.941], [8.408, 1.641, 5.799], [4.251, 2.934, 7.243], [5.741, 6.997, 7.47], [4.091, 10.385, 13.032], [5.97, 5.375, 7.391], [7.142, 5.053, 6.327], [6.378, 5.899, 11.255], [5.689, 0.572, 6.061], [8.088, 7.968, 6.924], [10.138, 7.206, 8.359], [0.069, 1.621, 10.836], [0.116, 8.178, 10.676], [6.146, 4.54, 10.409], [8.391, 1.663, 7.434], [3.497, 3.209, 10.287], [6.766, 9.087, 8.91], [2.854, 0.858, 6.106], [1.548, 0.157, 5.434], [4.211, 0.313, 5.391], [1.353, 1.17, 9.912], [9.993, 6.914, 9.91], [8.123, 1.779, 12.81], [4.608, 4.266, 10.758], [8.413, 6.76, 12.67], [2.146, 4.056, 10.403], [4.683, 4.481, 6.944], [7.93, 6.822, 14.202], [3.782, 9.076, 12.069], [9.986, 3.082, 17.488], [9.389, 2.083, 9.789], [3.076, 2.492, 6.181], [6.827, 1.88, 11.838], [0.019, 5.461, 10.404], [6.43, 4.784, 8.826], [8.388, 6.853, 10.043], [9.149, 4.119, 7.839], [7.523, 7.027, 11.363], [2.651, 0.53, 7.717], [2.191, 9.131, 11.813], [9.586, 7.378, 6.825], [9.504, 0.503, 5.4], [8.792, 3.213, 5.4], [6.974, 1.133, 5.21], [3.578, 1.894, 11.239], [6.045, 9.573, 6.555], [4.009, 1.498, 12.748], [5.433, 1.809, 7.097], [8.686, 4.574, 6.345], [8.94, 3.812, 14.387], [8.956, 2.206, 14.157], [0.906, 4.483, 11.337], [1.196, 0.878, 8.351], [10.425, 1.56, 14.088], [10.424, 8.464, 5.928], [8.587, 5.106, 19.584], [3.188, 0.085, 17.617], [1.515, 2.633, 19.737], [9.666, 4.734, 16.155], [10.397, 1.251, 21.618], [3.525, 4.15, 19.416], [5.119, 7.758, 19.711], [5.341, 5.152, 19.043], [3.42, 9.258, 19.336], [10.272, 4.13, 19.33], [10.521, 9.225, 19.259], [6.769, 9.038, 19.352], [6.897, 5.03, 23.007], [1.668, 5.18, 19.653], [5.149, 8.982, 23.371], [5.162, 2.728, 19.815], [5.149, 7.614, 21.901], [1.424, 4.593, 15.357], [3.393, 3.779, 21.421], [6.897, 6.498, 21.612], [10.401, 3.779, 21.424], [10.397, 5.028, 23.01], [3.395, 1.25, 21.616], [8.608, 1.414, 17.528], [5.144, 3.732, 23.371], [1.65, 8.978, 23.373], [7.309, 0.197, 18.41], [10.396, 6.498, 21.616], [1.733, 10.394, 19.628], [1.649, 3.732, 23.383], [1.646, 0.921, 23.433], [8.647, 0.925, 23.432], [8.651, 9.821, 16.376], [8.644, 6.176, 23.43], [6.904, 3.777, 21.424], [5.148, 0.923, 23.425], [4.711, 2.465, 15.735], [5.148, 2.364, 21.9], [6.905, 9.027, 21.418], [1.655, 1.377, 18.206], [1.647, 7.613, 21.898], [1.646, 6.175, 23.43], [8.648, 7.615, 21.899], [1.639, 6.631, 18.203], [1.656, 10.172, 15.032], [4.815, 7.446, 15.624], [9.256, 6.547, 15.102], [1.63, 7.868, 19.809], [10.397, 10.275, 23.004], [5.012, 6.564, 17.592], [3.401, 7.913, 17.736], [6.539, 5.845, 14.148], [3.399, 6.499, 21.616], [6.9, 10.278, 23.003], [10.399, 9.028, 21.417], [1.785, 2.154, 16.225], [7.046, 3.921, 19.323], [8.696, 8.392, 19.693], [1.646, 2.366, 21.907], [8.649, 2.368, 21.905], [3.396, 10.275, 23.002], [8.652, 3.733, 23.382], [8.667, 2.53, 19.702], [5.085, 4.967, 16.319], [3.396, 5.027, 23.008], [6.901, 1.249, 21.613], [5.077, 10.278, 19.486], [5.149, 6.175, 23.433], [8.651, 8.982, 23.374], [3.361, 3.803, 16.144], [3.396, 9.027, 21.416], [10.311, 0.467, 18.152], [3.342, 2.828, 17.955], [2.813, 2.076, 13.702], [6.621, 3.639, 15.501], [5.196, 1.312, 17.851], [6.942, 2.712, 17.646], [0.542, 8.289, 17.569], [8.165, 1.741, 15.513], [1.916, 5.811, 14.195], [1.263, 5.376, 12.638], [10.539, 5.586, 17.742], [3.526, 9.254, 15.813], [10.388, 8.66, 15.358], [7.329, 8.268, 14.63], [7.88, 4.908, 16.766], [10.415, 8.743, 13.247], [1.528, 1.367, 14.711], [1.862, 7.354, 14.986], [7.05, 9.148, 16.16], [3.147, 5.387, 17.635], [3.67, 5.293, 14.082], [4.893, 6.582, 14.135], [6.622, 7.99, 17.513]]}, "run_times": ["melt and quench of 2 cells with the learned potential PET-MAD, 64 runs (166 atoms): 2,104 to 4,694 s each on 4 vCPUs (AMD EPYC, Intel Xeon).", "r²SCAN relaxation in VASP, 128 runs (166 atoms): 551 to 18,823 s each on 16 vCPUs (AMD EPYC, Intel Xeon).", "HSE06 single point in VASP, 4 runs (166 atoms): 1,430 to 2,333 s each on 16 vCPUs (AMD EPYC, Intel Xeon)."]}